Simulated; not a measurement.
{"reaction": "[Ga(H₂O)₆]³⁺ + C₆H₅O₃⁻ ⇌ [Ga(C₆H₅O₃)(H₂O)₄]²⁺ + 2 H₂O", "what": "Binding of C₆H₅O₃⁻, to give Ga(III) with 1 × maltolate, at a net charge of +2", "ligand": {"name": "maltolate", "as_a_neutral_molecule": "C₆H₆O₃", "SMILES_without_its_movable_protons,_and_with_its_donors_numbered": "Cc1occc(=[O:1])c1[O-:2]"}, "about": "An equilibrium in water at 25 °C and infinite dilution, of the sort that decides what wet etches, cleans and polishes dissolve and keep in solution. A complex here has one central atom, and is given in its lowest form found, with whatever number of bound waters that has. Ions and ligands are crossed to fill series, so many of these species would really precipitate, polymerise or react further, or form too slowly to be seen, and none of that is considered.", "series": ["Binding of C₆H₅O₃⁻, to give M(III) with 1 × maltolate, at a net charge of +2", "Binding of L, with a charge of −1, to give Ga(III) with 1 × L, at a net charge of +2", "Binding of C₆H₅O₃⁻, to give Ga(III) with n × maltolate, at a net charge of +3 − n"], "method": {"solvent": "There are two models of the water, both inside a continuum. The fuller one gives each solute 12 explicit outer waters, beyond any that are bound to its centre. The other has no outer waters. The continuum has no hydrogen bonds, and hydrates small or highly charged ions too weakly, so without outer waters a reaction that neutralises charge is often too favourable by many powers of ten.", "structures": "The learned potential OrbMol-v2, with a cheap continuum and corrections from DFT, searched the number of bound waters, the donors, the protons' places, the shape and the conformation. The lowest forms were then relaxed in B3LYP-D4 by PySCF, in C-PCM water with SMD's radii, with def2-SVP on H to F, def2-TZVP on heavier atoms (less the main groups' f functions), and diffuse functions on N, chalcogens and halogens. They were ranked by their free energy in ωB97M-V, the main method, less 8 kJ/mol for each bound water, which is our estimate of its gain from outer waters. The lowest was given outer waters, as were any close second and any likely form with one or two more bound waters, which may last only among outer ones. The lowest of those was then taken, by that method and the potential's vibrations, or by DFT's own where those were in doubt. It's used in every method. The model with no outer waters uses the form from which that cluster was begun, which needn't be its own lowest. Except under its clusters, a species is described below as it is with no outer waters.", "outer_waters": "The learned potential searched about 250 arrangements of the outer waters on that form, and B3LYP-D4 relaxed the whole of the likeliest cluster in which the solute keeps its protons and ligands. Its vibrations are from one-sided differences of DFT's forces, less the potential's estimate of their anharmonic error. A solute X has the chemical potential of X(H₂O)₁₂, less that of (H₂O)₁₂ at a twelfth of the liquid's concentration. One minimum so stands for the liquid's many arrangements. Bound waters may come off as it relaxes, which leaves more than 12 outer ones, and those further ones are subtracted at water's own chemical potential. The solute's conformation isn't searched again among the waters, so it may keep an inner hydrogen bond that they would really open. A free ligand, or an ion with only water's ligands, usually has the mean of two or three independent searches. Any CCSD(T) value with outer waters is ωB97M-V's, plus what CCSD(T) changes in the reaction without them, in which each proton is for this counted as H₃O⁺ less H₂O. There is none if a species has another form among the waters.", "free_energies": "All methods share the terms for nuclear motion: a rigid rotor with B3LYP-D4's unscaled harmonic vibrations, from differences of its forces, with Grimme's free-rotor entropy for modes under about 100 cm⁻¹. Small imaginary wavenumbers, which waters' nearly free turns often give, count as real. The terms include the spin's multiplicity and the symmetry number, which for a complex and its clusters is that of its donors on the nearest ideal polyhedron, halved if it's chiral and its ligand isn't. A linear complex has the whole molecule's, if that is larger. Other forms, conformers and orbital degeneracy aren't counted. Solutes are at 1 mol/L, and water is the pure liquid.", "energies": "Final energies are single points by PySCF, in the def2-TZVPD basis with density fitting, in SMD's continuum of water at 25 °C, with SMD18's radii for Br and I and at least 2 Å for each metal. Elements past Kr have def2's scalar-relativistic core potentials, and there is no other relativity, no spin–orbit coupling and no counterpoise correction. The second continuum is C-PCM, with 1.2 times the van der Waals radii (1.32 Å for H, and at least 2.4 Å for metals) and no surface tensions. The values in a vacuum are on the same structures. There most ions with two or more negative charges don't bind their last electrons, which only the basis holds in.", "water": "With outer waters, a water molecule's chemical potential is the step from (H₂O)₁₂ to (H₂O)₁₃, by the means of about 16 searches of each. Without them, it's that of one molecule in the continuum, at 55.34 mol/L.", "properties": "Charges, spins and Wiberg's bond orders are of ωB97M-V's orbitals in SMD, in intrinsic atomic orbitals that are built on the free atoms' Hartree–Fock orbitals. The frontier levels are that calculation's too, where the lowest empty one is often a diffuse state, and the dipole is about the centre of mass.", "tests": "Of 464 species that were searched again with twice the starts, 13 came out over 14 kJ/mol lower with outer waters, which is 2.5 powers of ten in a constant, and 13 as much higher. The largest fall was 25 kJ/mol. Of 925 searches of outer waters on ions that had several, 1 ended over 25 kJ/mol above their middle one, or the lower of two. Such a stray is left out, but wouldn't be noticed in a complex with a ligand, which nearly always has only one. In 189 reactions with no outer waters, ωB97M-V/def2-QZVPPD was 2.9 kJ/mol from the main method on average (4.2% of their free energies' mean size). In 189 reactions with no outer waters, ωB97M-V by Psi4 was 0.9 kJ/mol from the main method on average (1.3% of their free energies' mean size).", "runs": "The runs below include those on rival forms, whose warnings needn't apply to the forms that are used."}, "results": [{"model": "with 12 outer waters", "equation": "[Ga(H₂O)₆]³⁺ + C₆H₅O₃⁻ ⇌ [Ga(C₆H₅O₃)(H₂O)₄]²⁺ + 2 H₂O", "known_error": "Against 553 binding constants that were measured, or follow from measured constants, ωB97M-V's values with 12 outer waters were 2.5 powers of ten off on average (50% of their mean size), with a mean error of +1.8. The other methods' average misses were: PBE0-D3(BJ) 3.3, r²SCAN-D4 2.9, CCSD(T) 2.5 (on 131). Between like-charged cases that differ only in the ion or the ligand, the 2741 changes were off by 67% of their measured mean size, and 92% of the 1754 of a power of ten or more had the right sign. Within one oxidation state, the 2708 changes were off by 67% of their measured mean size, and 92% of the 1736 of a power of ten or more had the right sign. The check of ωB97M-V, whose marks were 2 powers of ten, 50% and 85%, was missed. For the 172 with a ligand that we class, like this one, as binding by two donors, the mean error was +2.3, with a standard deviation of 1.8. For the 51 with this case's charges, the mean error was +0.3, with a standard deviation of 2.1. For the 7 with this ion, the mean error was +3.3, with a standard deviation of 3.2. Too few have this ligand to give an error for those.", "scatter": "Independent searches of one solute's outer waters scatter by about 6 kJ/mol, which here is a standard deviation of about 1.3 in the value.", "log₁₀ K of binding": {"ωB97M-V": 14.3, "PBE0-D3(BJ)": 14.9, "r²SCAN-D4": 13.7}, "agreement": "The 3 methods agree in sign, and span 1.2, or 8% of ωB97M-V's value. They share the structures and the model of the water, whose errors aren't in that spread."}, {"model": "with no outer waters", "equation": "[Ga(H₂O)₆]³⁺ + C₆H₅O₃⁻ ⇌ [Ga(C₆H₅O₃)(H₂O)₄]²⁺ + 2 H₂O", "known_error": "Against 553 binding constants that were measured, or follow from measured constants, ωB97M-V's values with no outer waters were 9.3 powers of ten off on average (185% of their mean size), with a mean error of +9.3. The other methods' average misses were: PBE0-D3(BJ) 10.0, r²SCAN-D4 10.1, LC-ωPBE-D3(BJ) 10.4, CCSD(T) 9.1 (on 188). Between like-charged cases that differ only in the ion or the ligand, the 2741 changes were off by 121% of their measured mean size, and 93% of the 1754 of a power of ten or more had the right sign. Within one oxidation state, the 2708 changes were off by 120% of their measured mean size, and 93% of the 1736 of a power of ten or more had the right sign. The check of ωB97M-V, whose marks were 2 powers of ten, 50% and 85%, was missed. For the 172 with a ligand that we class, like this one, as binding by two donors, the mean error was +9.8, with a standard deviation of 4.6. For the 51 with this case's charges, the mean error was +10.5, with a standard deviation of 5.4. For the 7 with this ion, the mean error was +16.2, with a standard deviation of 8.6. Too few have this ligand to give an error for those.", "log₁₀ K of binding": {"ωB97M-V": 26.9, "PBE0-D3(BJ)": 26.5, "r²SCAN-D4": 26.0, "LC-ωPBE-D3(BJ)": 27.5}, "agreement": "The 4 methods agree in sign, and span 1.5, or 6% of ωB97M-V's value. They share the structures and the model of the water, whose errors aren't in that spread.", "in_another_continuum": {"ωB97M-V in C-PCM": 37.4}}], "free_energy's_parts_kJ_per_mol": {"ωB97M-V energy in a vacuum": -1485.9, "ωB97M-V SMD solvation": 1345.3, "B3LYP-D4 nuclear motion, with spin and symmetry": -13.2, "total with no outer waters": -153.8, "ωB97M-V change to the model with outer waters": 72.0, "total with 12 outer waters": -81.8}, "species": [{"species": "[Ga(H₂O)₆]³⁺", "spin": "singlet", "coordination_number": 6, "shape": "octahedral", "bonds_to_the_centre": [{"donor": "H₂O", "B3LYP-D4_lengths_Å": [1.991, 1.992, 1.993, 1.997, 1.997, 1.997], "ωB97M-V_bond_orders": [0.4, 0.4, 0.4, 0.41, 0.41, 0.41]}], "ωB97M-V_charges_e": {"Ga": 1.45, "H₂O, on average": 0.26}, "most_positive_proton": {"on": "O", "ωB97M-V_charge_e": 0.459, "B3LYP-D4_bond_length_Å": 0.974}, "ωB97M-V_levels_eV": {"highest filled": -13.334, "lowest empty": 0.024}, "ωB97M-V_dipole_D": 5.44, "ωB97M-V_SMD_solvation_energy_kJ_per_mol": -2002.0, "B3LYP-D4_zero_point_energy_kJ_per_mol": 399.4, "symmetry_number": 24, "searched": {"relaxations by the learned potential": 264, "constitutions ranked by DFT": 7, "forms that DFT began to relax": 4}, "its_clusters_with_outer_waters": [{"hydrogen_bonds_given_to_the_outer_waters": 12, "hydrogen_bonds_taken_from_them": 1, "ωB97M-V_charge_on_them_e": 1.03, "B3LYP-D4_bonds_to_the_centre_Å": {"H₂O": [1.981, 1.985, 1.989, 1.994, 2.031, 2.034]}, "ωB97M-V_chemical_potential_less_that_with_no_outer_waters_kJ_per_mol": -91.6}, {"hydrogen_bonds_given_to_the_outer_waters": 12, "hydrogen_bonds_taken_from_them": 2, "ωB97M-V_charge_on_them_e": 1.04, "B3LYP-D4_bonds_to_the_centre_Å": {"H₂O": [1.981, 1.982, 1.991, 1.997, 2.013, 2.026]}, "ωB97M-V_chemical_potential_less_that_with_no_outer_waters_kJ_per_mol": -92.7}, {"hydrogen_bonds_given_to_the_outer_waters": 12, "hydrogen_bonds_taken_from_them": 1, "ωB97M-V_charge_on_them_e": 1.04, "B3LYP-D4_bonds_to_the_centre_Å": {"H₂O": [1.988, 1.988, 1.991, 1.993, 2.008, 2.031]}, "ωB97M-V_chemical_potential_less_that_with_no_outer_waters_kJ_per_mol": -103.5}]}, {"species": "C₆H₅O₃⁻", "spin": "singlet", "ωB97M-V_most_negative_donor's_charge_e": -0.86, "ωB97M-V_levels_eV": {"highest filled": -7.377, "lowest empty": 1.09}, "ωB97M-V_dipole_D": 13.27, "ωB97M-V_SMD_solvation_energy_kJ_per_mol": -294.1, "B3LYP-D4_zero_point_energy_kJ_per_mol": 259.9, "symmetry_number": 1, "searched": {"relaxations by the learned potential": 132, "constitutions ranked by DFT": 1, "forms that DFT began to relax": 4}, "its_clusters_with_outer_waters": [{"hydrogen_bonds_given_to_the_outer_waters": 0, "hydrogen_bonds_taken_from_them": 5, "ωB97M-V_charge_on_them_e": -0.43, "ωB97M-V_chemical_potential_less_that_with_no_outer_waters_kJ_per_mol": -22.9}, {"hydrogen_bonds_given_to_the_outer_waters": 0, "hydrogen_bonds_taken_from_them": 5, "ωB97M-V_charge_on_them_e": -0.38, "ωB97M-V_chemical_potential_less_that_with_no_outer_waters_kJ_per_mol": -21.8}, {"hydrogen_bonds_given_to_the_outer_waters": 0, "hydrogen_bonds_taken_from_them": 5, "ωB97M-V_charge_on_them_e": -0.41, "ωB97M-V_chemical_potential_less_that_with_no_outer_waters_kJ_per_mol": -21.7}]}, {"species": "[Ga(C₆H₅O₃)(H₂O)₄]²⁺", "spin": "singlet", "coordination_number": 6, "shape": "octahedral", "opposite_each_other": ["H₂O and H₂O", "H₂O and carbonyl O of C₆H₅O₃", "H₂O and phenolic O of C₆H₅O₃"], "bonds_to_the_centre": [{"donor": "phenolic O of C₆H₅O₃", "B3LYP-D4_lengths_Å": [1.916], "ωB97M-V_bond_orders": [0.52]}, {"donor": "carbonyl O of C₆H₅O₃", "B3LYP-D4_lengths_Å": [1.971], "ωB97M-V_bond_orders": [0.45]}, {"donor": "H₂O", "B3LYP-D4_lengths_Å": [2.012, 2.019, 2.045, 2.047], "ωB97M-V_bond_orders": [0.38, 0.38, 0.36, 0.36]}], "ωB97M-V_charges_e": {"Ga": 1.37, "C₆H₅O₃": -0.32, "H₂O, on average": 0.24}, "most_positive_proton": {"on": "O", "ωB97M-V_charge_e": 0.456, "B3LYP-D4_bond_length_Å": 0.974}, "ωB97M-V_levels_eV": {"highest filled": -8.877, "lowest empty": 0.186}, "ωB97M-V_dipole_D": 16.59, "ωB97M-V_SMD_solvation_energy_kJ_per_mol": -889.2, "B3LYP-D4_zero_point_energy_kJ_per_mol": 535.0, "symmetry_number": 1, "searched": {"relaxations by the learned potential": 176, "constitutions ranked by DFT": 22, "forms that DFT began to relax": 9}, "B3LYP-D4_harmonic_wavenumbers_cm⁻¹": "39 46 71 80 104 122 134 142 161 165 179 186 196 198 218 228 243 264 325 343 353 380 394 416 473 478 488 507 517 534 541 562 594 650 699 713 739 744 747 766 844 862 941 968 1032 1071 1108 1221 1281 1300 1368 1396 1412 1419 1485 1549 1583 1585 1589 1597 1598 1650 3035 3107 3170 3232 3254 3716 3717 3720 3723 3787 3791 3793 3794", "B3LYP-D4_atoms_Å": "Ga 0.000 0.000 0.000; C -4.224 0.133 2.475; C -2.905 -0.484 2.763; O -2.847 -1.143 3.943; C -1.747 -1.761 4.371; C -0.593 -1.773 3.642; C -0.582 -1.102 2.396; O 0.444 -1.039 1.615; C -1.787 -0.441 1.957; O -1.740 0.177 0.782; H -4.495 0.845 3.272; H -4.193 0.662 1.515; H -5.008 -0.640 2.436; H -1.885 -2.238 5.341; H 0.292 -2.287 4.016; O 1.883 -0.251 -0.662; O -0.533 -1.681 -1.040; O -0.479 1.077 -1.639; O 0.660 1.743 0.841; H -1.486 -1.765 -1.220; H 0.014 1.905 -1.781; H 1.398 2.203 0.406; H 2.334 -1.060 -0.359; H -0.075 -1.852 -1.882; H -0.493 0.609 -2.492; H -0.032 2.410 0.997; H 2.015 -0.203 -1.625", "its_clusters_with_outer_waters": [{"hydrogen_bonds_given_to_the_outer_waters": 8, "hydrogen_bonds_taken_from_them": 3, "ωB97M-V_charge_on_them_e": 0.61, "B3LYP-D4_bonds_to_the_centre_Å": {"phenolic O of C₆H₅O₃": [1.971], "carbonyl O of C₆H₅O₃": [2.007], "H₂O": [1.966, 1.978, 2.027, 2.047]}, "ωB97M-V_chemical_potential_less_that_with_no_outer_waters_kJ_per_mol": -64.1}], "the_first_cluster's_B3LYP-D4_atoms_Å": "Ga 0.000 0.000 0.000; C -4.033 0.569 2.807; C -2.872 -0.352 2.908; O -2.907 -1.192 3.969; C -1.945 -2.082 4.211; C -0.857 -2.214 3.400; C -0.753 -1.366 2.268; O 0.214 -1.398 1.424; C -1.801 -0.401 2.044; O -1.663 0.388 0.984; H -3.826 1.514 3.338; H -4.231 0.812 1.754; H -4.925 0.109 3.254; H -2.138 -2.672 5.107; H -0.089 -2.956 3.622; O 1.615 -0.685 -0.889; O -0.988 -1.320 -1.213; O -0.412 1.491 -1.232; O 1.145 1.266 1.093; H -1.955 -1.095 -1.253; H 0.331 2.056 -1.609; H 1.890 1.721 0.606; H 2.436 -0.870 -0.349; H -0.653 -1.273 -2.146; H -1.050 1.320 -1.977; H 0.657 1.979 1.614; H 1.893 -0.234 -1.737; O 4.678 0.620 -1.455; H 4.556 -0.089 -0.782; H 5.635 0.720 -1.571; O 1.518 2.917 -2.264; H 1.323 3.808 -2.643; H 2.161 3.026 -1.526; O -0.135 3.090 2.484; H -0.969 3.224 1.967; H 0.311 3.951 2.489; O 3.835 -1.150 0.482; H 3.615 -0.819 1.393; H 4.067 -2.086 0.577; O 3.174 2.497 -0.163; H 3.817 1.882 -0.599; H 3.699 3.101 0.384; O -2.396 3.017 0.964; H -2.182 3.335 0.073; H -2.230 2.045 0.926; O -0.051 -0.904 -3.741; H 0.849 -0.521 -3.682; H 0.001 -1.610 -4.403; O -3.474 -0.244 -1.141; H -3.107 0.190 -0.345; H -3.203 0.328 -1.887; O 2.406 0.484 -3.136; H 2.103 1.412 -2.994; H 3.336 0.483 -2.822; O 2.905 -0.119 2.799; H 3.469 0.547 3.220; H 2.217 0.393 2.320; O -2.041 0.959 -3.281; H -2.161 1.664 -3.936; H -1.419 0.310 -3.683; O 0.960 5.372 -3.340; H 0.958 5.360 -4.310; H 0.079 5.701 -3.099"}], "run_times": ["a search by a learned potential (OrbMol-v2, with a cheap continuum), with single points by B3LYP-D4 in C-PCM water in PySCF, 3 runs (3 to 22 atoms): 18 to 231 s each on 8 vCPUs (AMD EPYC).", "relaxation of the likeliest forms by B3LYP-D4 in C-PCM water, in PySCF (19 atoms): 287 s on 8 vCPUs (AMD EPYC).", "a search by a learned potential (OrbMol-v2, with a cheap continuum), with single points and forces by B3LYP-D4 in C-PCM water in PySCF, 2 runs (22 to 30 atoms): 124 to 1,587 s each on 8 vCPUs (AMD EPYC, Intel Xeon).", "relaxation of the likeliest forms by B3LYP-D4 in C-PCM water, in PySCF, 2 runs (3 to 14 atoms): 17 to 146 s each on 4 vCPUs (AMD EPYC).", "vibrations by B3LYP-D4 in C-PCM water, in PySCF, 2 runs (3 to 14 atoms): 5 to 572 s each on 4 vCPUs (AMD EPYC).", "def2-TZVPD single points in PySCF, in four functionals in SMD water, and in ωB97M-V also in C-PCM and a vacuum, 6 runs (3 to 19 atoms): 11 to 355 s each on 4 vCPUs (AMD EPYC, Intel Xeon).", "vibrations by B3LYP-D4 in C-PCM water, in PySCF, 2 runs (19 to 27 atoms): 291 to 1,211 s each on 16 vCPUs (AMD EPYC, Intel Xeon).", "a search of outer waters by a learned potential (OrbMol-v2, with a cheap continuum), 7 runs (50 to 63 atoms): 715 to 1,621 s each on 32 vCPUs (AMD EPYC, Intel Xeon).", "relaxation with outer waters by B3LYP-D4 in C-PCM water, in PySCF, 6 runs (50 to 55 atoms): 469 to 1,663 s each on 16 vCPUs (AMD EPYC, Intel Xeon).", "vibrations with outer waters by B3LYP-D4 in C-PCM water, in PySCF, 16 runs (50 to 63 atoms): 1,047 to 2,957 s each on 32 vCPUs (AMD EPYC, Intel Xeon).", "def2-TZVPD single points in PySCF, in three functionals in SMD water, 6 runs (50 to 55 atoms): 912 to 1,604 s each on 16 vCPUs (AMD EPYC, Intel Xeon).", "relaxation of the likeliest forms by B3LYP-D4 in C-PCM water, in PySCF (30 atoms): 1,122 s on 16 vCPUs (AMD EPYC).", "def2-TZVPD single points in PySCF, in four functionals in SMD water, and in ωB97M-V also in C-PCM and a vacuum, 4 runs (27 to 30 atoms): 697 to 1,031 s each on 8 vCPUs (AMD EPYC).", "relaxation with outer waters by B3LYP-D4 in C-PCM water, in PySCF (63 atoms): 1,001 s on 32 vCPUs (Intel Xeon).", "def2-TZVPD single points in PySCF, in three functionals in SMD water (63 atoms): 1,617 s on 32 vCPUs (AMD EPYC)."]}